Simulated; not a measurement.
{"formula": "Ta2Co3Si", "space_group": "P6_3/mmc", "property": "magnetic ordering temperature, exchange couplings and magnons", "method": {"name": "r²SCAN linear response, with a classical Monte Carlo", "program": "The DFT code and UppASD 6.0.2"}, "notes": ["The spins are turned slightly, with all the electrons free to relax, and the energy is mapped on E = −Σ J e·e over pairs of unit vectors, so a positive J favours parallel spins.", "The model leaves out anisotropy, which can hold a collinear order against a small gain.", "The Curie–Weiss temperature is much rougher than an ordering temperature, and can have the wrong sign where couplings compete.", "A coupling's neighbours are the number of such pairs that an atom of its first site has, on average.", "The values leave out spin–orbit coupling.", "The remaining notes are on the crystal's structure and ground state.", "r²SCAN puts the magnetic metals Cr, Fe and Co too low in energy beside many of their compounds, so one that has been made can seem unstable, most of all where that element is among its competing phases."], "caution": "Some of these results are doubtful; see the notes after them.", "structure": {"cell": {"a": 4.806, "c": 7.494}, "sites": [["Ta", "4f", "1/3", "2/3", 0.0599], ["Co", "6h", 0.8308, 0.6616, 0.25], ["Si", "2a", 0, 0, 0]], "relaxed_in": "r²SCAN", "starting_structure": "a calculated one from the Materials Project"}, "values": {"curie_temperature_K": null, "mean_field_temperature_K": null, "curie_weiss_temperature_K": 3.9, "model_keeps_the_order": false, "magnon_bandwidth_meV": null, "mean_spins_with_what_they_induce_μB": {"Ta": 0.07, "Co": 0.09}, "chief_couplings": [{"pair": "Co–Co", "distance_Å": 2.37, "neighbours": 2, "J_meV": -0.27}, {"pair": "Co–Co", "distance_Å": 2.44, "neighbours": 2, "J_meV": 0.0}, {"pair": "Co–Co", "distance_Å": 4.81, "neighbours": 2, "J_meV": 0.06}, {"pair": "Co–Co", "distance_Å": 4.81, "neighbours": 4, "J_meV": -0.05}, {"pair": "Ta–Co", "distance_Å": 2.69, "neighbours": 3, "J_meV": 0.03}, {"pair": "Ta–Co", "distance_Å": 2.79, "neighbours": 6, "J_meV": 0.0}, {"pair": "Ta–Co", "distance_Å": 4.38, "neighbours": 3, "J_meV": 0.05}, {"pair": "Ta–Co", "distance_Å": 4.42, "neighbours": 3, "J_meV": 0.07}, {"pair": "Ta–Ta", "distance_Å": 2.85, "neighbours": 1, "J_meV": 0.59}, {"pair": "Ta–Ta", "distance_Å": 2.92, "neighbours": 3, "J_meV": 0.14}]}, "ground_state": {"method": "r²SCAN", "program": "dft", "energy_above_hull_meV_per_atom": 14, "magnetic_order": "ferromagnetic", "kind_of_order_is_decided_in_this_method": false}, "notes_on_the_results": {"notes": ["No d or f shell in it has a moment of over 0.25 μB, so the model takes the atoms with the largest moments for its spins. Such moments needn't act as rigid spins, so its temperatures may be far off.", "In this calculation it is a metal.", "All of one atom's couplings add up to: Ta +2.19, Co +0.51 meV. The model fades them out between 12 and 24 Å, and each sum is of the faded ones, though the chief couplings are given whole. Couplings that aren't listed change these sums markedly.", "Cooled in UppASD, the model ends in a spiral or canted state, 0.01 meV per spin below this order. That gain is 1.6% of the cooled state's energy. In that state the Co–Co pairs at 2.37 Å that are parallel in this order have a mean cosine of +0.49, and the Co–Co pairs at 4.81 Å that are parallel in this order have a mean cosine of +0.52.", "In a classical Monte Carlo (UppASD) the cooled state orders at 4.5 K, against 6.2 K in mean field. Since that state isn't the collinear order that was calculated, neither of its temperatures is given as a value. Couplings from small turns may not hold so far from the calculated order, so they suggest only that turning some spins would lower it. Moments this small change their size as they turn, which the model leaves out, so the temperatures may be wrong by a factor of two or more.", "The response is on a k-mesh of 700 points, with a smearing of 0.1 eV.", "A metal's distant couplings converge slowly. In our test on 142 metals of up to 16 atoms, by the force theorem, a k-mesh 1.5 times as fine, with the couplings faded out by 36 Å, changed the mean-field temperature by a median 1%. It changed those stiffnesses and magnon speeds that we would give as values by a median 3%, and one in ten by over 14%, and it reversed the order's stability against small turns in 9 of the metals.", "The remaining notes are on the crystal's structure and ground state.", "The magnetic order is undecided, since the lowest states are too close to rank with confidence. DFT often gives a metal weak moments that the real one lacks, so this one's may not be real."]}, "run_times": {"this_property": ["r²SCAN single point (12 atoms, 144 k-points, spin-polarised, light settings): 14 s on 4 vCPUs (AMD EPYC).", "r²SCAN single point with exchange couplings (12 atoms, 700 k-points, spin-polarised): 24 min on 16 vCPUs (Intel Xeon).", "UppASD, classical Heisenberg Monte Carlo temperature scan with the model's ground state (10 spins and 19,224 couplings per cell, supercells of some thousands of spins): 7.8 min on 4 vCPUs (AMD EPYC).", "Together these used 7.0 vCPU-hours."]}}